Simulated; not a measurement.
{"series": "Capture at the levels of As_Zr in monoclinic ZrO₂", "what_changes": "the charge", "about": "These values are gathered from the members' own records, and the series may have further members that aren't given here. A pair of members is compared in the methods that have both. The methods disagree on it if two put it in opposite orders, each by more than any stated margin, and it's otherwise too close to tell if one is within that margin. Signs are counted likewise. A percentage is null where the mean size is within the margin. Agreement between methods doesn't show that they're right.", "quantities": [{"quantity": "the level above the valence band, in eV", "methods_and_checks": ["DFT, in supercells of 120 to 224 sites, with the screened hybrid HSE06, r²SCAN with 1/ε∞ of exact exchange (DD-r²SCAN), the middle-range hybrid HISS and plain r²SCAN. Each has its own band edges and its own curves, along the line between the two charges' minima. A small v is a vacancy. HSE06's levels passed their lab check, missing 55 measured ones, mostly in Si, Ge and GaN, by 0.13 eV on average (10% of the gap), while HISS's and r²SCAN's failed it. HSE06's differences within a host missed by 0.14 eV, nearly their own mean size, its only three in oxides were about 0.4 eV too shallow, and no gate oxide or silicon nitride was checked."], "members": [{"member": "(+1/0)", "note": "0 is never the stable charge. Its own record has further notes.", "HSE06": 2.85, "DD-r²SCAN": 3.19, "HISS": 3.46, "r²SCAN": 2.02}, {"member": "(0/-1)", "note": "0 is never the stable charge.", "HSE06": 1.82, "DD-r²SCAN": 2.2, "HISS": 2.29, "r²SCAN": 1.21}, {"member": "(-2/-3)", "note": "-2 is never the stable charge. Its own record has further notes. The search for starts, in HSE06 or r²SCAN, met a state well under its own lowest As_Zr(-3), at this charge or another, in which the host had rearranged further or another defect had formed. That state wasn't taken as a start.", "HSE06": 4.86, "DD-r²SCAN": 5.33, "HISS": 5.64, "r²SCAN": 4.04}], "agreement": {"margin": 0.03, "all methods": {"on_each_member's_sign": {"disagree": 0}, "on_each_pair's_order": {"disagree": 0}}, "DD-r²SCAN against HSE06": {"on_each_member's_sign": {"disagree": 0}, "on_each_pair's_order": {"disagree": 0}, "mean_difference": 0.397, "mean_absolute_difference_as_percent_of_the_mean_size": 12.5, "mean_absolute_difference_in_changes_between_members_as_percent_of_their_mean_size": 4.3}, "HISS against HSE06": {"on_each_member's_sign": {"disagree": 0}, "on_each_pair's_order": {"disagree": 0}, "mean_difference": 0.62, "mean_absolute_difference_as_percent_of_the_mean_size": 19.5, "mean_absolute_difference_in_changes_between_members_as_percent_of_their_mean_size": 10.2}, "r²SCAN against HSE06": {"on_each_member's_sign": {"disagree": 0}, "on_each_pair's_order": {"disagree": 0}, "mean_difference": -0.753, "mean_absolute_difference_as_percent_of_the_mean_size": 23.7, "mean_absolute_difference_in_changes_between_members_as_percent_of_their_mean_size": 7.2}}}, {"quantity": "the mean of the two charges' relaxation energies, in eV", "methods_and_checks": ["DFT, in supercells of 120 to 224 sites, with the screened hybrid HSE06, r²SCAN with 1/ε∞ of exact exchange (DD-r²SCAN), the middle-range hybrid HISS and plain r²SCAN. Each has its own band edges and its own curves, along the line between the two charges' minima. A small v is a vacancy. These missed their lab check: 20 in HSE06, mostly in GaN, were too large by 0.17 eV on average (53% of their mean), as an offset and not a factor, though changes within a host were good to 28%."], "members": [{"member": "(+1/0)", "note": "0 is never the stable charge. Its own record has further notes.", "HSE06": 2.04, "DD-r²SCAN": 2.19, "HISS": 2.38, "r²SCAN": 1.82}, {"member": "(0/-1)", "note": "0 is never the stable charge.", "HSE06": 1.15, "DD-r²SCAN": 1.22, "HISS": 1.34, "r²SCAN": 0.95}, {"member": "(-2/-3)", "note": "-2 is never the stable charge. Its own record has further notes. r²SCAN's rests on an extended curve.", "HSE06": 1.11, "DD-r²SCAN": 1.16, "HISS": 1.24, "r²SCAN": 0.98}], "agreement": {"margin": 0.03, "all methods": {"on_each_member's_sign": {"disagree": 0}, "on_each_pair's_order": {"disagree": 0}}, "DD-r²SCAN against HSE06": {"on_each_member's_sign": {"disagree": 0}, "on_each_pair's_order": {"disagree": 0}, "mean_difference": 0.09, "mean_absolute_difference_as_percent_of_the_mean_size": 6.3, "mean_absolute_difference_in_changes_between_members_as_percent_of_their_mean_size": 10.8}, "HISS against HSE06": {"on_each_member's_sign": {"disagree": 0}, "on_each_pair's_order": {"disagree": 0}, "mean_difference": 0.22, "mean_absolute_difference_as_percent_of_the_mean_size": 15.3, "mean_absolute_difference_in_changes_between_members_as_percent_of_their_mean_size": 22.6}, "r²SCAN against HSE06": {"on_each_member's_sign": {"disagree": 0}, "on_each_pair's_order": {"disagree": 0}, "mean_difference": -0.183, "mean_absolute_difference_as_percent_of_the_mean_size": 12.8, "mean_absolute_difference_in_changes_between_members_as_percent_of_their_mean_size": 9.7}}}, {"quantity": "the classical barrier to capturing an electron, in eV, where the level is in the gap and the curves give one under 2.5", "methods_and_checks": ["DFT, in supercells of 120 to 224 sites, with the screened hybrid HSE06, r²SCAN with 1/ε∞ of exact exchange (DD-r²SCAN), the middle-range hybrid HISS and plain r²SCAN. Each has its own band edges and its own curves, along the line between the two charges' minima. A small v is a vacancy. These missed their lab check: half of 16 in HSE06 were 0.12 to 2.3 eV where the measured activation energy is under 0.09, so a high one doesn't show that the real capture is slow."], "members": [{"member": "(+1/0)", "note": "0 is never the stable charge. Its own record has further notes. HSE06's, DD-r²SCAN's, HISS's and r²SCAN's rest on an extended curve.", "HSE06": 0.05, "DD-r²SCAN": 0.06, "HISS": 0.01, "r²SCAN": 0.01}, {"member": "(0/-1)", "note": "0 is never the stable charge."}, {"member": "(-2/-3)", "note": "-2 is never the stable charge. Its own record has further notes.", "DD-r²SCAN": 0.06}]}, {"quantity": "the classical barrier to capturing a hole, in eV, where the level is in the gap and the curves give one under 2.5", "methods_and_checks": ["DFT, in supercells of 120 to 224 sites, with the screened hybrid HSE06, r²SCAN with 1/ε∞ of exact exchange (DD-r²SCAN), the middle-range hybrid HISS and plain r²SCAN. Each has its own band edges and its own curves, along the line between the two charges' minima. A small v is a vacancy. These missed their lab check: half of 16 in HSE06 were 0.12 to 2.3 eV where the measured activation energy is under 0.09, so a high one doesn't show that the real capture is slow."], "members": [{"member": "(+1/0)", "note": "0 is never the stable charge. Its own record has further notes.", "r²SCAN": 0.02}, {"member": "(0/-1)", "note": "0 is never the stable charge. r²SCAN's rests on an extended curve.", "r²SCAN": 0.05}, {"member": "(-2/-3)", "note": "-2 is never the stable charge. Its own record has further notes. HSE06's is over 2.5."}]}]}